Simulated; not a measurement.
{"subject": "Diffusion of one Mn adatom on monolayer 1T-HfSe₂", "series": ["Adatoms on monolayer 1T-HfSe₂, in which the adatom changes", "Mn adatoms on free-standing monolayers, in which the monolayer changes"], "substrate": "The cell has Hf₁₆Se₃₂ and one adatom, in 15.02 × 15.02 Å at 60°, and is 18.6 Å high. The sheet is free-standing, with no atom held, and its unstrained r²SCAN+rVV10 lattice constant is 3.755 Å. The clean slab was relaxed in each semilocal method, also from one random shake, which found nothing lower by over 0.02 eV.", "method": {"r²SCAN+rVV10": "Plane-wave PAW in the DFT code, with a cutoff of 510 eV (the middle of a smooth one), 2 × 2 k-points centred on Γ, Gaussian smearing of 0.01 eV extrapolated to zero, and a dipole correction. Spin is collinear, with a free moment. Each site and saddle is converged to 0.03 eV/Å on DFT's own forces, and each saddle's DFT curvature along its path is negative or nearly zero, unless a doubt says otherwise. Forces had an SCF tolerance of 1e-6 eV an atom, which is looser than the default. Each energy had the default, and the program's search for lower electronic states.", "rev-vdW-DF2": "Converged in the same way at its own lattice constant (-0.1%), with a cutoff of 420 eV. Its points began at r²SCAN+rVV10's, and it had no search of its own for other sites or paths.", "PBEsol": "Converged in the same way at its own lattice constant (-1.2%), with a cutoff of 420 eV. Its points began at r²SCAN+rVV10's, and it had no search of its own for other sites or paths.", "HSE06+D3(BJ)": "Single points on r²SCAN+rVV10's structures, at 420 eV, with the search for lower electronic states. D3 has its published weights, under which its coefficients can jump along a path, so the barriers are HSE06's without it. Only each route's highest saddle was repeated.", "search": "The learned potential PET-OMat-S v1.0.0, corrected to this case's 11 r²SCAN+rVV10 points, proposed the structures. From 8 unlike places it found 2 sites and traced 2 paths between sites. Exchange with the surface's atoms isn't covered. Every energy here is DFT's, but which sites a saddle joins, and the stability of each point in other directions, rest on that corrected potential.", "left_out": "The energies have no zero-point or thermal part, and no spin–orbit coupling. The cell is neutral, and the surface has no defects but those named."}, "known_errors": ["Against 87 measured barriers on flat faces, mostly of metals, r²SCAN+rVV10's median error is 26% (0.08 eV), more often too high than too low, which misses our mark of 20%. Between cases that share an adatom or a substrate and differ by over 0.1 eV, it has the right order in 169 of 186 pairs, with a mean error of 47% of the mean difference. The measurements have errors too, and those of different laboratories sometimes differ severalfold. Only 9 of them aren't on metals (Ge(001), Si(001), TiO2(110), graphene), and there the median error is 31% (0.09 eV), or 26% in PBEsol.", "Against 26 measured adsorption energies of metal atoms, nearly all on metals, r²SCAN+rVV10's median error is 26% (0.53 eV; always guessing the measured median gives 15%), and it binds too strongly in 21. That misses our mark of 10%.", "A harder search from other starts, begun on another potential, was made for 10 random cases of this sort. It changed 1 of 8 barriers by over 0.03 eV (+0.03 eV), and 1 more had a value in only one of the searches. Rearranged structures are only met by chance, and it met one over 0.1 eV below the usual search's lowest in none of those cases. In one its lowest site was 0.4 eV (15%) higher.", "In 5 random cases on sheets, a wider cell changed barriers by a mean of 0.01 eV (2% of their mean size) and at most 0.02 eV, and adsorption energies by a mean of 0.03 eV (1% of their mean size) and at most 0.08 eV. In 1 case the larger cell gave no barrier."], "meanings": "An adsorption energy is from the clean slab and the free atom, and is negative where the atom binds. A barrier for hopping is the highest saddle on the lowest route that was found from the adatom's lowest site to a copy of it, less that site's energy. A structure counts as rearranged, and not as a site, if an atom of the slab has left its place, or if the adatom lies over 2 Å below where it would touch the slab from above (by covalent radii).", "doubts": ["Some of these results are doubtful; see the notes after them."], "energies_eV": {"barrier for hopping, in the easiest direction": {"r²SCAN+rVV10": 0.543, "HSE06": 0.476}, "adsorption energy": {"r²SCAN+rVV10": -2.178, "HSE06+D3(BJ)": -1.817}}, "agreement_between_methods": ["The barrier for hopping spans 0.299 eV among these 4 methods, or 49% of their mean size.", "The adsorption energy spans 1.325 eV among these 4 methods, or 55% of their mean size.", "They agree on the sign of each energy that more than one of them gives."], "rates_per_second": {"about": "At 25, 100, 250 and 400 °C, for crossing one copy of that saddle from the site that its barrier counts from, by transition-state theory with no tunnelling or recrossing. Every method takes r²SCAN+rVV10's prefactors, which treat the adatom alone, on a held slab, as a quantum harmonic oscillator. The prefactors haven't been checked against measurements, and an error of 0.1 eV in a barrier changes a rate 49-fold at 25 °C and 5.6-fold at 400 °C.", "hopping, in the easiest direction": {"prefactor": "3.8e12, 3.8e12, 3.8e12, 3.8e12 (from vibrations of 3.8, 6.3 and 6.3 THz at the site, and 5.1 and 7.8 THz across the saddle)", "r²SCAN+rVV10": "2.5e3, 1.7e5, 2.2e7, 3.2e8", "rev-vdW-DF2": "9.9e1, 1.3e4, 3.5e6, 7.7e7", "PBEsol": "3.0e-1, 1.3e2, 1.3e5, 5.9e6", "HSE06": "3.4e4, 1.4e6, 9.8e7, 1.0e9", "fastest_over_slowest": "1.1e5, 1.1e4, 7.6e2, 1.7e2"}}, "routes_in_r²SCAN+rVV10": {"barrier for hopping, in the easiest direction": "Routes of this height span the whole plane. On the corrected potential one of them has 2 moves, of 2.2 and 2.2 Å, and advances by (1.9, 3.2) Å."}, "sites_and_saddles_in_r²SCAN+rVV10": {"lowest site": {"place": "the site above a chalcogen of the lower plane", "nearest_neighbours_A": "3 Se at 2.40, 3 Hf at 3.29", "height_over_the_clean_slab's_outermost_atom_A": 0.84, "most_displaced_atom_of_the_slab": "Se, by 0.11 Å", "adatom's_Bader_charge_e": 1.01, "adatom's_Hirshfeld_moment_muB": 4.24, "cell's_moment_muB": 4.0, "atoms_around_the_adatom_A": "Mn 0.00 0.00 0.00; Se -1.96 -1.13 -0.79; Se 1.96 -1.13 -0.79; Se 0.00 2.27 -0.79; Hf 1.92 1.11 -2.44; Hf 0.00 -2.22 -2.44; Hf -1.92 1.11 -2.44; Se 0.00 0.00 -3.92"}, "saddle of the hop": {"energy_over_the_lowest_site_eV": 0.543, "place": "1.1 Å from the site above Hf", "nearest_neighbours_A": "2 Se at 2.35, 1 Hf at 2.83", "height_over_the_clean_slab's_outermost_atom_A": 1.05, "most_displaced_atom_of_the_slab": "Se, by 0.23 Å", "adatom's_Bader_charge_e": 0.85, "adatom's_Hirshfeld_moment_muB": 4.17, "cell's_moment_muB": 4.0, "adatom's_rough_share_of_the_motion_along_the_path": 0.94, "atoms_around_the_adatom_A": "Mn 0.00 0.00 0.00; Se -1.02 -1.84 -1.03; Se 1.09 1.81 -1.03; Hf -0.94 0.54 -2.62; Se 2.75 -1.59 -1.00; Se -2.77 1.60 -0.99; Hf 0.98 -2.76 -2.65; Hf 2.88 0.53 -2.65"}, "other site 1": {"energy_over_the_lowest_site_eV": 0.044, "place": "the site above Hf", "nearest_neighbours_A": "3 Se at 2.45, 1 Hf at 2.73", "height_over_the_clean_slab's_outermost_atom_A": 1.02, "most_displaced_atom_of_the_slab": "Hf, by 0.15 Å", "adatom's_Bader_charge_e": 0.88, "adatom's_Hirshfeld_moment_muB": 4.12, "cell's_moment_muB": 4.0, "atoms_around_the_adatom_A": "Mn 0.00 0.00 0.00; Se 1.94 1.12 -1.01; Se 0.00 -2.23 -1.01; Se -1.93 1.12 -1.02; Hf 0.00 0.00 -2.73; Se 0.00 4.32 -1.01; Se 3.74 -2.16 -1.01; Se -3.74 -2.16 -1.01"}}, "clean_surface": {"band_edges_on_a_Γ_centred_3x3_mesh_from_the_vacuum_eV": {"r²SCAN+rVV10": [-5.9, -4.94], "HSE06+D3(BJ)": [-6.1, -4.78]}, "the_same_at_the_k_points_of_the_adatom's_runs,_which_can_miss_the_edges": {"r²SCAN+rVV10": [-5.9, -4.95], "HSE06+D3(BJ)": [-6.1, -4.78]}}, "free_atom": {"moment_muB": {"r²SCAN+rVV10": 5.0, "rev-vdW-DF2": 5.0, "PBEsol": 5.0, "HSE06+D3(BJ)": 5.0}}, "notes_on_the_results": {"doubts": ["In r²SCAN+rVV10 the lowest site, saddle of the hop and other site 1 have partly filled or nearly touching levels, so the energy and moment there may depend on the cell and the k-mesh, and no polaron was sought.", "For the saddle of the hop, the program warned in HSE06+D3(BJ) of changed filling.", "For the lowest site and saddle of the hop, the program warned in HSE06+D3(BJ) of excitonic instability.", "For the saddle of the hop, the program warned in HSE06+D3(BJ) that it couldn't confirm the electronic state as the lowest.", "For the lowest site, the program warned in HSE06+D3(BJ) that the state's uneven filling of the k-points may be an artefact of exact exchange.", "In HSE06+D3(BJ) the lowest site and saddle of the hop have partly filled or nearly touching levels, so the energy and moment there may depend on the cell and the k-mesh, and no polaron was sought."]}, "run_times": ["r²SCAN+rVV10 scan of a sheet's lattice constant in the DFT code (3 atoms): 20 s on 8 vCPUs (AMD EPYC).", "r²SCAN+rVV10 relaxation of a clean slab (48 atoms): 264 s on 16 vCPUs (AMD EPYC).", "search for sites and paths on the learned potential PET-OMat-S v1.0.0 (49 atoms): 58 s on 8 vCPUs (AMD EPYC).", "r²SCAN+rVV10 single points that steer the search in the DFT code, 3 runs (49 atoms): 14 to 25 s each on one H100.", "search for sites and paths on the learned potential PET-OMat-S v1.0.0, corrected to the DFT points so far, 3 runs (49 atoms): 53 to 104 s each on 8 vCPUs (AMD EPYC, Intel Xeon).", "r²SCAN+rVV10 points that settle a minimum, and its search for lower states, in the DFT code, 2 runs (49 atoms): 39 to 40 s each on one H100.", "r²SCAN+rVV10 points that settle a saddle, and its search for lower states, in the DFT code (49 atoms): 37 s on one H100.", "r²SCAN+rVV10 single point of a clean slab, with the search for lower states, in the DFT code (48 atoms): 345 s on 16 vCPUs (AMD EPYC).", "r²SCAN+rVV10 states of a free atom in the DFT code (1 atoms): 39 s on 8 vCPUs (AMD EPYC).", "r²SCAN+rVV10 single point of a clean slab, for its band edges, in the DFT code (48 atoms): 9 s on one H200.", "r²SCAN+rVV10 single points for the adatom's vibrations in the DFT code, 2 runs (49 atoms): 32 s each on one H100.", "rev-vdW-DF2 scan of a sheet's lattice constant in the DFT code (3 atoms): 25 s on 8 vCPUs (AMD EPYC).", "rev-vdW-DF2 relaxation of a clean slab, 2 runs (48 atoms): 17 to 152 s each on 16 vCPUs (AMD EPYC).", "rev-vdW-DF2 single point of a clean slab, with the search for lower states, in the DFT code (48 atoms): 123 s on 16 vCPUs (AMD EPYC).", "rev-vdW-DF2 states of a free atom in the DFT code (1 atoms): 22 s on 8 vCPUs (AMD EPYC).", "rev-vdW-DF2 points that settle a minimum, and its search for lower states, in the DFT code, 2 runs (49 atoms): 34 to 56 s each on one H100.", "rev-vdW-DF2 points that settle a saddle, and its search for lower states, in the DFT code (49 atoms): 41 s on one H100.", "PBEsol scan of a sheet's lattice constant in the DFT code (3 atoms): 18 s on 8 vCPUs (AMD EPYC).", "PBEsol relaxation of a clean slab, 2 runs (48 atoms): 10 to 121 s each on 16 vCPUs (AMD EPYC).", "PBEsol single point of a clean slab, with the search for lower states, in the DFT code (48 atoms): 105 s on 16 vCPUs (AMD EPYC).", "PBEsol states of a free atom in the DFT code (1 atoms): 10 s on 8 vCPUs (AMD EPYC).", "PBEsol points that settle a minimum, and its search for lower states, in the DFT code, 2 runs (49 atoms): 26 to 44 s each on one H100.", "PBEsol points that settle a saddle, and its search for lower states, in the DFT code (49 atoms): 31 s on one H100.", "HSE06+D3(BJ) single point of a clean slab, with the search for lower states, in the DFT code (48 atoms): 45 s on one H200.", "HSE06+D3(BJ) states of a free atom in the DFT code (1 atoms): 39 s on 8 vCPUs (Intel Xeon).", "HSE06+D3(BJ) single point of a clean slab, for its band edges, in the DFT code (48 atoms): 15 s on one H200.", "HSE06+D3(BJ) single points, with the search for lower states, in the DFT code (49 atoms): 236 s on one H100."]}